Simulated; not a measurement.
{"formula": "BaHfWN4", "space_group": "P2_1/m", "property": "elastic stiffness", "method": {"name": "r²SCAN, from the stresses under strains of about 1% with the atoms relaxed, at 0 K", "program": "dft", "known_error": "In our tests of r²SCAN on semiconductors and insulators without moments, the bulk modulus was typically 6% from the measured one (167 crystals), and the shear modulus 4%, mostly too high (57)."}, "notes": ["The constants are the independent ones, in Voigt's notation, with x along a and y in the plane of a and b.", "The first three moduli are a polycrystal's, as Hill's means of Reuss's and Voigt's bounds, and they give the sound speeds and the Debye temperature. The hydrostatic bulk modulus is a single crystal's, in the limit of zero pressure. The minimum conductivity is Cahill's estimate of what vibrations alone would carry in the same solid fully disordered, at high temperature, and isn't the crystal's.", "An elastically stable crystal can still have unstable vibrations.", "The values leave out spin–orbit coupling.", "The remaining notes are on the crystal's structure and ground state.", "The gap in r²SCAN is typically 20 to 30% too narrow, by our tests."], "caution": "Some of these results are doubtful; see the notes after them.", "values": {"bulk_modulus_GPa": 77.8, "shear_modulus_GPa": 21.2, "young_modulus_GPa": 58.4, "poisson_ratio": 0.37, "elastically_stable": true, "elastic_constants_GPa": {"C11": 204, "C12": 32.0, "C13": 50.4, "C22": 125, "C23": 38.2, "C33": 171, "C44": 8.8, "C55": 24.9, "C66": 15.8, "C15": -20.7, "C25": -5.6, "C35": -12.6, "C46": -9.9}, "density_g_per_cm3": 7.81, "hydrostatic_bulk_modulus_GPa": 73.2, "bulk_modulus_bounds_GPa": [73.2, 82.4], "shear_modulus_bounds_GPa": [7.2, 35.2], "universal_anisotropy_index": 19, "bulk_over_shear_modulus": 3.66, "young_moduli_along_x_y_z_GPa": [174, 114, 149], "linear_compressibilities_along_x_y_z_per_TPa": [3.62, 6.19, 3.86], "longitudinal_sound_speed_km_per_s": 3.68, "transverse_sound_speed_km_per_s": 1.65, "mean_sound_speed_km_per_s": 1.86, "debye_temperature_K": 216, "minimum_lattice_thermal_conductivity_W_per_m_K": 0.59}, "structure": {"cell": {"a": 5.732, "b": 5.887, "c": 7.403, "beta": 108.99}, "sites": [["Ba", "2e", 0.2188, 0.25, 0.4399], ["Hf", "2e", 0.3211, 0.25, 0.9681], ["W", "2e", 0.7738, 0.25, 0.8477], ["N", "2e", 0.0061, 0.25, 0.0779], ["N", "2e", 0.975, 0.25, 0.6949], ["N", "4f", 0.4579, 0.5124, 0.1746]], "relaxed_in": "r²SCAN", "starting_structure": "a calculated one from the Alexandria database"}, "ground_state": {"method": "r²SCAN", "program": "dft", "energy_above_hull_meV_per_atom": 72, "magnetic_order": "none"}, "notes_on_the_results": {"notes": ["The crystal is so anisotropic that its polycrystal's shear modulus, and what follows from that, is only a rough guide. The stiffness against a strain in the proportions ε₄ = 1, ε₆ = 0.7 is so near zero that a small error could make the crystal unstable."]}, "run_times": {"this_property": ["r²SCAN relaxation in a fixed cell for the elastic constants, 9 runs (14 atoms, 80 k-points): from 10 s (5 steps) to 40 s (6 steps) on 16 vCPUs, summing to 2.9 min."]}}